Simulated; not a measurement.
{"formula": "MnV2O4", "space_group": "Fd-3m", "property": "relaxed structure and ground state", "method": {"name": "r²SCANh", "program": "dft", "in_general": "The crystal is relaxed with density functional theory in a plane-wave PAW code, using r²SCANh, a hybrid of r²SCAN with a tenth of exact exchange, with spin. DFT starts from a learned potential's guess (PET-MAD or PET-OMat) where that lies near the starting structure, and from the starting structure too where the guess goes far. A few collinear magnetic orders are tried wherever a moment survives, and the relaxation keeps the starting symmetry unless such an order lowers it. All this is at 0 K, for perfectly ordered crystals, without zero-point energy, spin–orbit coupling, a Hubbard U or long-range dispersion forces. Here r²SCAN relaxes each crystal first and searches its magnetic orders. r²SCANh then relaxes it again on a coarser k-mesh, and its energy is corrected to the usual mesh by the change that r²SCAN shows between the two. That leaves an error of about 2 meV per atom in an insulator, and up to 20 in a metal. Where both functionals give a crystal no moments and a gap of over 0.15 eV, and r²SCAN shows that the coarser mesh displaces its structure, that is corrected in the same way."}, "values": {"volume_Å3_per_atom": 10.93, "density_g_per_cm3": 4.79, "band_gap_eV": 1.7, "least_direct_gap_eV": 1.89, "magnetic_order": "ferrimagnetic", "net_spin_moment_μB_per_formula_unit": 3.0, "largest_atomic_spin_moment_μB": 3.99}, "structure": {"origin_choice": 2, "cell": {"a": 8.49}, "sites": [["Mn", "8a", 0.125, 0.125, 0.125], ["V", "16d", 0.5, 0.5, 0.5], ["O", "32e", 0.2626, 0.2626, 0.2626]], "relaxed_in": "r²SCANh", "starting_structure": "a measured one from the Crystallography Open Database", "before_relaxation": {"space_group": "Fd-3m", "origin_choice": 2, "cell": {"a": 8.52}, "sites": [["Mn", "8a", 0.125, 0.125, 0.125], ["V", "16d", 0.5, 0.5, 0.5], ["O", "32e", 0.2633, 0.2633, 0.2633]]}}, "measured": ["Measured at an unlisted temperature: a = 8.520 Å (Comptes Rendus Hebdomadaires des Seances de l'Academie des Sciences 255, 2244, 1962; COD 9014940). The relaxed volume is 1.1% smaller. In the measured cell, the relaxed fractional coordinates put every atom within 0.01 Å of its measured place."], "notes_on_the_results": {"notes": ["Relaxed MnV₂O₄: space group Fd-3m, 14 atoms in the primitive cell, 10.93 Å³ per atom, 4.79 g/cm³", "Neighbours: Mn has 4 O at 2.02 Å [MnO₄ tetrahedron]. V has 6 O at 2.02 Å [VO₆ octahedron, angles 84 to 96°]. O has 3 V at 2.02 Å and 1 Mn at 2.02 Å. The shortest V–V distance is 3.00 Å, Mn–V 3.52 Å and Mn–Mn 3.68 Å.", "Formation energy: −2.653 eV per atom, from antiferromagnetic δ-Mn (space group Im-3m, not its usual form), bcc V (space group Im-3m) and O₂ molecules.", "Magnetism: undecided, since the states that were compared may fill their orbitals differently. The results here are for the one that ends lowest, which is ferrimagnetic, with a net moment of 3.00 μB per formula unit (μ₀M = 0.457 T). That doubt is from r²SCAN's search. Spins are opposed in half of the V–V pairs at 3.00 Å and in 3/4 of the Mn–V pairs at 3.52 Å. The moments within atomic spheres, whose radii are about 0.4 of each atom's shortest bond and so grow with it, are Mn 3.99; V 1.55 and −1.49; O 0.05 and 0.02 μB. r²SCAN searched the magnetic orders from 11 collinear starts, and its best with opposed spins was then relaxed in r²SCANh, as were parallel spins. In r²SCANh it lies 31 meV per Mn or V atom below them.", "This order shifts atoms by up to 0.02 Å, which is averaged out in the structure above. Before that averaging, Mn has 4 O (3 at 2.02 and 1 at 2.05 Å).", "r²SCAN had relaxed the crystal to 10.85 Å³ per atom.", "Band gap (r²SCANh): 1.70 eV, indirect. Both edges belong to the minority spin. The least direct gap within one spin is 1.89 eV, at L. On this structure r²SCAN's gap is 0.23 eV, from L to a point near k = (0.76, 0.54, 0.15), and its least direct gap within one spin is 0.52 eV. Here k is in the reciprocal axes of the conventional cell."]}, "run_times": {"this_calculation": ["r²SCAN single point, 11 runs (14 atoms, spin-polarised): from 4 s (4×4×4 k-mesh) to 29 s (6×6×6 k-mesh) on 4 vCPUs, summing to 1.8 min.", "r²SCAN single point, 3 runs (spin-polarised): from 11 s (14 atoms, 6×6×6 k-mesh) to 52 s (28 atoms, 64 k-points, light settings) on 16 vCPUs, summing to 1.7 min.", "r²SCAN relaxation, 3 runs (spin-polarised): from 6 s (14 atoms, 5×5×5 k-mesh, 5 steps) to 38 s (28 atoms, 64 k-points, 8 steps) on 16 vCPUs (AMD EPYC), summing to 51 s.", "r²SCAN single point, 6 runs (spin-polarised, light settings): from 16 s (14 atoms, 5×5×5 k-mesh) to 59 s (28 atoms, 64 k-points) on 4 vCPUs, summing to 2.8 min.", "r²SCAN single point (28 atoms, 64 k-points, spin-polarised, light settings): 19 s on 16 vCPUs (AMD EPYC).", "r²SCANh single point, 2 runs (14 atoms, 4×4×4 k-mesh, spin-polarised): 18 to 57 s each on 16 vCPUs (AMD EPYC).", "PBEsol+U single point, 2 runs (14 atoms, 16 k-points, spin-polarised): 6 to 10 s each on 4 vCPUs (Intel Xeon).", "PBEsol+U search for the lowest filling of the orbitals, 2 runs (14 atoms, 16 k-points, spin-polarised, light settings): 1.9 to 2.2 min each on 4 vCPUs (Intel Xeon).", "PBEsol+U single point, 4 runs (14 atoms, 16 k-points, spin-polarised): 5 to 37 s each on 4 vCPUs, summing to 82 s.", "r²SCANh single point, 3 runs (14 atoms, 4×4×4 k-mesh, spin-polarised): 60 s to 5.5 min each on 16 vCPUs, summing to 8.3 min.", "r²SCANh relaxation (14 atoms, 4×4×4 k-mesh, spin-polarised, 5 steps): 1.8 min on 16 vCPUs (AMD EPYC).", "r²SCANh relaxation (14 atoms, 4×4×4 k-mesh, spin-polarised, 7 steps): 27 min on 16 vCPUs (AMD EPYC).", "r²SCAN single point with band energies, 3 runs (14 atoms, 320 k-points, spin-polarised): from 8 s (bands at 103 k-points) to 13 s (bands at 44 k-points) on 16 vCPUs, summing to 32 s.", "r²SCANh single point with band energies (14 atoms, 4×4×4 k-mesh, bands at 1 k-point, spin-polarised): 27 s on 16 vCPUs (AMD EPYC).", "Together these used 12 vCPU-hours."]}}